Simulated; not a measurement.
{"formula": "RbAuPuS3", "space_group": "Cmcm", "property": "Bader charges", "method": {"name": "r²SCAN+rVV10, with Bader's analysis of the density", "program": "our DFT code", "known_error": "In our tests on over 100 crystals, our DFT code's and VASP's mean charges of an element differed by 0.01 e in the median, and by about 0.3 e at most, in perchlorates, where our DFT code's match a calculation with all the electrons."}, "notes": ["A Bader charge is not an oxidation state: in a salt it's usually smaller, and in an alloy it also counts how the atoms share the space.", "Our own script averages the atoms' charges, and gives any maximum of the density on a bond between two like atoms of a non-metal or metalloid to those atoms.", "The values leave out spin–orbit coupling.", "The remaining notes are on the crystal's structure and ground state.", "A partly filled 5f shell has several states in r²SCAN, and a calculation can end in one that is up to 0.1 eV per atom above the lowest, with another gap and another ranking of the magnetic orders.", "r²SCAN puts the filled 5f levels of plutonium too high and the empty ones too low, so the real gap may be much wider than r²SCAN's.", "r²SCAN+rVV10 can choose the wrong magnetic order, or give one to a crystal that really has none."], "caution": "The crystal's structure or ground state is in some doubt; see the notes after the results.", "structure": {"cell": {"a": 4.09, "b": 14.435, "c": 10.345}, "sites": [["Rb", "4c", 0, 0.2622, 0.25], ["Au", "4c", 0, 0.5609, 0.25], ["Pu", "4a", 0, 0, 0], ["S", "4c", 0, 0.9438, 0.25], ["S", "8f", 0, 0.3775, 0.536]], "relaxed_in": "r²SCAN+rVV10", "starting_structure": "a calculated one from the Alexandria database"}, "values": {"mean_charges_e": {"Rb": 0.83, "Au": 0.01, "Pu": 1.91, "S": -0.92}, "mean_basin_volumes_Å3": {"Rb": 26.9, "Au": 22.6, "Pu": 18.5, "S": 28.2}}, "ground_state": {"method": "r²SCAN+rVV10", "program": "our DFT code", "energy_above_hull_meV_per_atom": 0, "magnetic_order": "antiferromagnetic", "kind_of_order_is_decided_in_this_method": false}, "notes_on_the_results": {"notes": ["The remaining notes are on the crystal's structure and ground state.", "The ground state's moments on plutonium are the spins alone, without the orbital moments that spin–orbit coupling brings. The real moments on plutonium, and their order, may be quite different, or they may vanish.", "The magnetic order is undecided, since the lowest states are too close to rank with confidence."]}, "run_times": {"this_property": ["Our DFT code, r²SCAN+rVV10 single point with Bader charges (24 atoms, 72 k-points, spin-polarised): 81 s on 16 vCPUs (Intel Xeon)."]}}